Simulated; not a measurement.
{"formula": "Mn2CoGa", "space_group": "Imm2", "property": "lattice thermal conductivity", "of": {"temperature_K": 600}, "method": {"name": "the phonons' Boltzmann equation with three-phonon, four-phonon and isotope scattering but none by electrons or spins, and wave-like tunnelling between branches, on forces from r²SCAN", "program": "The DFT code, phono3py 4.13 and FourPhonon 1.3, with our own scripts for the force constants", "known_error": "In our test on six metals, against the lattice's part in published calculations that have the electrons' scattering, three came within 15% and three were about 2 to 4 times too high, and four carbides and nitrides that we checked for their high values were 4 to 9 times too high."}, "notes": ["The crystal is taken as perfectly ordered, and any mixing of its elements on one kind of site, as in a solid solution, would usually lower the conductivity, and greatly if their masses differ widely.", "The conductivity is a mean over directions, for the perfect lattice as it is at 0 K, whether or not that survives to this temperature.", "The force constants were fitted to the forces in 140 randomly displaced supercells, without the long-range forces of Born charges, which need a gap.", "The forces are those of the antiferromagnetic state that was calculated, at 0 K. Heat that the spins carry is left out, and so is their scattering of phonons. That scattering would lower the lattice's part, above all where the spins are disordered.", "In r²SCAN the crystal has no gap, or one of under 0.1 eV. Heat that electrons carry, which is most of a good metal's, is left out, and so is their scattering of phonons. In our test, InAs, InSb and black phosphorus, whose calculated gaps are under 0.1 eV, came within 13% of their measured conductivities. Cu, TiC and θ-TaN came within 15% of the lattice's part in published calculations that have that scattering, but W was 4 times as high. Al was about 2 to 3.5 times as high as published even without it. TiN, HfN, TaC and NbC, which were checked for their high values, were 4 to 9 times as high as published lattice parts.", "The strongest bonds set the cubic forces' share, which says little of a loosely held atom.", "The carriers' medians are weighted by the heat that each mode carries, and that of the free path needn't be the product of the other two. These medians follow whichever modes still carry the heat, so more scattering can raise them.", "Branches are counted from the lowest at each wavevector.", "The phonons' mesh has 3,990 wavevectors, and a listed mode's share of the heat is that of all its equivalent wavevectors together. The modes nearest Γ also stand for the longer waves that the mesh misses, so their shares, and those of the lowest frequencies, depend on the mesh. The four-phonon rates are sampled at random, so the lifetime and share of a mode that is scattered mostly that way can be far off.", "Tunnelling between branches is in the conductivity, and is left out of the shares of the heat and of the medians.", "The grains' walls are taken to scatter every phonon. The values by axis within one grain have the bulk crystal's tunnelling.", "An element's sites are numbered in the order in which the structure lists them.", "The heat capacity and the diffusivity too are the vibrations' alone.", "The supercells' electrons are smeared by 0.2 eV, which weakens any anomaly that comes from the Fermi surface.", "Wavevectors q are in the reciprocal axes of the conventional cell.", "The remaining notes are on the crystal's structure and ground state.", "r²SCAN puts the magnetic metals Cr, Fe and Co too low in energy beside many of their compounds, so one that has been made can seem unstable, most of all where that element is among its competing phases.", "r²SCAN can give a metal moments that are too large, or that the real one lacks, and can choose the wrong order.", "r²SCAN's large moments on Mn made several metals' volumes over 5% too large in our tests."], "caution": "The crystal's structure or ground state is in some doubt; see the notes after the results.", "values": {"conductivity_W_per_m_K": 7.0, "conductivity_by_axis_W_per_m_K": {"a": 7.9, "b": 7.1, "c": 6.0}, "isotopically_pure_conductivity_W_per_m_K": 7.0, "conductivity_in_100_nm_grains_W_per_m_K": 6.1, "conductivity_by_axis_within_one_100_nm_grain_W_per_m_K": {"a": 6.9, "b": 6.3, "c": 5.2}, "frequency_below_which_heat_is_carried_in_100_nm_grains_cm-1": {"50%": 123, "90%": 208}, "percent_of_heat_by_the_lowest_three_branches_in_100_nm_grains": 64, "lattice_thermal_diffusivity_mm2_per_s": 2.3, "isochoric_heat_capacity_MJ_per_m3_K": 3.1, "heat_carriers": {"median_free_path_nm": 7.4, "median_speed_km_per_s": 2.7, "median_lifetime_ps": 2.6, "percent_of_heat_capacity_that_carries_half_the_heat": 6.0}, "frequency_below_which_heat_is_carried_cm-1": {"50%": 115, "90%": 204}, "percent_of_heat_by_frequency_cm-1": {"0 to 25": 3, "25 to 50": 12, "50 to 75": 11, "75 to 100": 15, "100 to 125": 14, "125 to 150": 12, "150 to 175": 12, "175 to 200": 10, "200 to 225": 6, "225 to 250": 3, "over 250": 2}, "percent_of_heat_by_branch": {"1": 24, "2": 19, "3": 24, "4": 6, "5": 9, "6": 6, "7 to 12": 12}, "modes_that_carry_the_most_heat": [{"branch": 3, "at": "q = (1/19, 0, 0)", "equivalent_wavevectors": 2, "frequency_cm-1": 26, "speed_km_per_s": 4.6, "lifetime_ps": 52, "percent_of_heat": 1.2}, {"branch": 3, "at": "q = (0, 0, 1/7)", "equivalent_wavevectors": 2, "frequency_cm-1": 33, "speed_km_per_s": 5.5, "lifetime_ps": 26, "percent_of_heat": 0.9}, {"branch": 3, "at": "q = (0, 1/15, 1/7)", "equivalent_wavevectors": 4, "frequency_cm-1": 37, "speed_km_per_s": 4.6, "lifetime_ps": 22, "percent_of_heat": 0.9}, {"branch": 3, "at": "q = (0, 1/15, 0)", "equivalent_wavevectors": 2, "frequency_cm-1": 30, "speed_km_per_s": 5.6, "lifetime_ps": 22, "percent_of_heat": 0.7}, {"branch": 3, "at": "q = (1/19, 1/15, 1/7)", "equivalent_wavevectors": 8, "frequency_cm-1": 56, "speed_km_per_s": 5.6, "lifetime_ps": 6.4, "percent_of_heat": 0.7}, {"branch": 3, "at": "q = (1/19, 1/15, 0)", "equivalent_wavevectors": 4, "frequency_cm-1": 47, "speed_km_per_s": 5.9, "lifetime_ps": 8.7, "percent_of_heat": 0.6}, {"branch": 1, "at": "q = (1/19, 1/15, 1/7)", "equivalent_wavevectors": 8, "frequency_cm-1": 22, "speed_km_per_s": 3.1, "lifetime_ps": 17, "percent_of_heat": 0.6}, {"branch": 3, "at": "q = (1/19, 0, 1/7)", "equivalent_wavevectors": 4, "frequency_cm-1": 49, "speed_km_per_s": 5.9, "lifetime_ps": 7.1, "percent_of_heat": 0.5}], "heat_capacity_weighted_anharmonic_linewidth_percent_of_frequency": 1.7, "cubic_forces_at_classical_thermal_displacements_percent_of_harmonic": 20, "four_phonon_percent_of_heat_carrying_phonons_scattering": 16, "tunnelling_percent_of_conductivity": 4}, "structure": {"cell": {"a": 3.13, "b": 4.135, "c": 8.097}, "sites": [["Mn", "2a", 0, 0, 0], ["Mn", "2b", 0, 0.5, 0.2464], ["Co", "2a", 0, 0, 0.5007], ["Ga", "2b", 0, 0.5, 0.759]], "relaxed_in": "r²SCAN", "starting_structure": "a calculated one from the Materials Project"}, "ground_state": {"method": "r²SCAN", "program": "dft", "energy_above_hull_meV_per_atom": 40, "magnetic_order": "antiferromagnetic", "kind_of_order_is_decided_in_this_method": false}, "notes_on_the_results": {"notes": ["The conductivity would be 22% higher without four-phonon scattering, and 3% lower in the relaxation-time approximation.", "Our own correction for the longest sound waves, which phono3py's mesh samples poorly, gives 4% of the conductivity.", "Tunnelling isn't calculated again for the mean values without four-phonon scattering, with one isotope of each element and in grains, but is held at 0.26 W/(m K).", "By the fitted force constants, the lowest optical mode at Γ is 129 cm⁻¹, moving the atoms mostly along b, with 38% of its kinetic energy on Ga, 32% on Mn (20% on Mn1 and 11% on Mn2) and 31% on Co; and the lowest mode of the waves that double the cell, at q = (1/2, 1/2, 0), is 79 cm⁻¹, with 51% of its kinetic energy on Ga and 41% on Mn (38% on Mn2).", "A separate calculation of its harmonic spectrum, by frozen waves, found no imaginary mode at its own wavevectors.", "The remaining notes are on the crystal's structure and ground state.", "The crystal's relaxation began in space group F-43m with 4 atoms in the primitive cell, and didn't keep that symmetry.", "The crystal lies 40 meV per atom above another structure of this formula, one from our own calculations in space group Cmcm.", "The magnetic order is undecided, since the order that was lowest in rougher runs has no final run on this structure.", "The pattern of the opposed spins is in doubt, since the order that was lowest in rougher runs seems to lack a change of structure by which the ground state gained.", "Against the structure on which the magnetic orders were first compared, the lowest one's relaxation strains the crystal by up to 35.4% and shifts atoms by up to 0.05 Å."]}, "run_times": {"this_property": ["Drawing of randomly displaced supercells: 1 s on 4 vCPUs (AMD EPYC).", "r²SCAN single point, 144 runs (spin-polarised): from 26 s (24 atoms, 60 k-points) to 2.2 min (40 atoms, 80 k-points) on 16 vCPUs (AMD EPYC), summing to 2.3 h.", "phono3py and FourPhonon, phonon Boltzmann transport with three-phonon scattering and randomly sampled four-phonon processes, after a fit of force constants to given forces (4 atoms, 3,990 three-phonon q-points): 8.4 min on 16 vCPUs (AMD EPYC).", "Together these used 39 vCPU-hours."]}}